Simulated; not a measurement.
{"formula": "LaPt", "space_group": "Cmcm", "property": "core-level binding energy in X-ray photoemission", "of": {"line": "Pt 4f7/2"}, "method": {"name": "HSE06 without the valence electrons' spin–orbit coupling, with a core electron lifted to the Fermi level on one atom in a supercell of 48 atoms, and the valence electrons relaxed (ΔSCF)", "program": "dft", "known_error": "In our tests without moments, this calculation in HSE06 put 15 measured lines of elements past Ti too low by 0.4 to 2.8 eV, so only differences between one element's crystals should be set against measurements."}, "notes": ["The energies are the calculation's own, with no measured line to set their scale. In the supercell, the DFT code's search for a lower state of the electrons was off. Satellites, vibrations and surfaces are left out."], "values": {"binding_energy_from_the_fermi_level_eV": 70.46, "counted_from": "the Fermi level"}, "structure": {"cell": {"a": 3.987, "b": 11.176, "c": 4.541}, "sites": [["La", "4c", 0, 0.1352, 0.25], ["Pt", "4c", 0, 0.4081, 0.25]], "relaxed_in": "r²SCAN", "starting_structure": "a calculated one from the Materials Project"}, "ground_state": {"method": "r²SCAN", "program": "dft", "energy_above_hull_meV_per_atom": 0, "magnetic_order": "none"}, "repeats": [{"of": "a core-hole calculation", "report": ["It gave no result. It was stopped before it finished."]}], "notes_on_the_results": {"notes": ["The same calculation in plain r²SCAN gives 71.60 eV. Part of that difference is the core's own, and alike in all of the element's crystals."]}, "run_times": {"this_property": ["HSE06 single point (4 atoms, 324 k-points): 82 s on 16 vCPUs (AMD EPYC).", "HSE06 ΔSCF core-level binding energy from a ground state and a spin-polarised core-hole run (48 atoms, 3×3×3 k-mesh): 98 min on 32 vCPUs (Intel Xeon).", "r²SCAN single point (4 atoms, 324 k-points): 6 s on 4 vCPUs (AMD EPYC).", "r²SCAN ΔSCF core-level binding energy from a ground state and a spin-polarised core-hole run (48 atoms, 3×3×3 k-mesh): 3.6 min on 16 vCPUs (AMD EPYC).", "Together these used 54 vCPU-hours."]}}